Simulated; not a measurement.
{"material": "amorphous Zn₄₇Sn₃₇Ga₁₆ oxide", "nominal_atomic_percent": {"Ga": 6.53, "O": 59.18, "Sn": 15.1, "Zn": 19.18}, "how_its_cells_were_made": "The learned potential PET-MAD-S 1.6 cooled 6 melts of about 99 atoms (starting temperature 3200 to 3700 K) at 70 to 81 K/ps, with its pressure corrected to DFT's, to 45% of their starting temperature, and then to 300 K in a few ps. VASP, in r²SCAN+rVV10 without spin, then relaxed each glass's atoms and volume at 0 K. Springs kept the hot anions from pairing. So fast a quench leaves more disorder than a real glass has, and the composition may really crystallise or unmix.", "cell": "Number 3 of 6. One cell's values scatter about the glass's.", "atoms_in_the_cell": {"Ga": 8, "O": 61, "Sn": 15, "Zn": 19}, "structure": {"method": "A learned potential's quench, last relaxed in r²SCAN+rVV10 by our DFT code.", "cubic_cell_side_angstrom": 10.765, "positions_angstrom": {"Ga": [[0.35, 9.37, 9.44], [5.71, 3.96, 7.07], [0.37, 3.81, 1.25], [9.37, 1.32, 0.09], [10.53, 3.21, 4.58], [1.11, 6.88, 0.54], [3.43, 10.75, 6.91], [1.22, 7.76, 6.65]], "O": [[8.03, 1.97, 3.81], [3.85, 4.5, 10.74], [0.09, 5.33, 0.11], [0.18, 0.41, 9.88], [1.48, 3.84, 5.01], [9.53, 9.03, 8.59], [1.36, 7.03, 4.79], [2.97, 0.27, 0.96], [8.26, 8.97, 0.55], [3.99, 9.24, 2.81], [1.06, 9.54, 3.27], [2.97, 6.91, 6.93], [4.05, 4.82, 3.75], [1.4, 2.49, 0.4], [3.93, 3.93, 6.54], [7.15, 7.27, 3.24], [5.45, 10.16, 0.9], [1.64, 8.81, 8.22], [2.91, 9.55, 5.39], [6.76, 3.79, 0.52], [6.59, 8.73, 8.79], [8.94, 9.51, 3.54], [6.35, 8.66, 6.01], [4.24, 9.52, 8.02], [9.38, 3.76, 5.89], [0.33, 6.26, 7.43], [9.5, 3.1, 0.71], [3.59, 8.74, 10.45], [10.17, 7.08, 2.56], [5.82, 0.61, 8.96], [8.14, 6.76, 7.87], [1.75, 3.42, 8.54], [2.96, 1.04, 8.91], [8.33, 1.73, 9.28], [5.04, 6.52, 8.85], [5.09, 6.41, 1.28], [1.84, 4.23, 2.33], [2.22, 6.9, 2.04], [0.01, 1.43, 4.26], [4.26, 7.32, 4.38], [10.12, 4.39, 3.16], [6.17, 10.48, 3.57], [5.88, 5.6, 6.19], [4.66, 1.88, 0.03], [10.3, 1.31, 7.2], [7.65, 6.15, 10.48], [7.92, 0.28, 6.59], [0.35, 8.5, 0.27], [5.94, 3.82, 8.89], [7.5, 1.27, 0.96], [2.15, 6.48, 9.81], [0.21, 9.28, 5.89], [9.21, 6.57, 5.14], [6.87, 2.68, 6.53], [5.09, 0.4, 6.11], [9.18, 4.17, 8.39], [7.17, 4.65, 3.13], [2.07, 1.11, 6.44], [2.9, 1.2, 3.67], [10.08, 0.36, 1.54], [5.2, 2.27, 2.81]], "Sn": [[3.94, 5.74, 5.58], [4.4, 0.46, 2.43], [1.47, 0.15, 4.72], [5.71, 5.36, 10.36], [3.02, 2.82, 10.08], [2.53, 8.18, 3.59], [9.33, 5.57, 6.88], [8.68, 2.4, 7.36], [7.06, 2.84, 2.32], [6.5, 2.16, 10.03], [8.68, 5.95, 3.29], [3.38, 7.69, 8.78], [8.17, 7.94, 9.61], [6.32, 10.16, 7.44], [4.2, 10.63, 10.07]], "Zn": [[10.3, 8.25, 4.32], [2.2, 3.11, 6.63], [9.29, 0.62, 3.32], [4.88, 9.31, 4.79], [8.89, 4.61, 10.31], [1.03, 5.19, 8.93], [9.84, 8.95, 1.71], [7.39, 8.8, 4.36], [4.71, 8.29, 1.22], [1.15, 0.55, 1.03], [9.64, 10.2, 6.96], [5.66, 6.04, 3.2], [1.02, 5.52, 3.59], [6.32, 7.13, 7.34], [3.0, 3.14, 3.64], [7.21, 10.13, 1.69], [0.99, 1.44, 8.43], [3.4, 5.29, 1.72], [6.65, 1.21, 5.02]]}}, "density": {"method": "The volume that VASP's r²SCAN+rVV10 gave after the learned potential's quench.", "known_error": "It was 4% from the measured density (root mean square) in 45 oxide glasses and dense films.", "g_per_cm3": 6.07}, "thermal_conductivity": {"method": "Calculated by the harmonic theory of Allen and Feldman, in r²SCAN+rVV10 without spin, by our plane-wave PAW DFT code. That relaxed the cell's atoms again at its volume, to 0.003 eV/Å, and found its force constants by perturbation theory, at 500 eV and Γ. They were interpolated to 4×4×4 wavevectors, with the long-ranged forces of the Born charges. A mode's diffusivity sums its couplings to the others by the heat flux, and we gave that sum's delta function a Gaussian's standard deviation of 0.97 meV, which is four spacings of the lower half of the modes. The modes have Bose–Einstein statistics, and the structure is frozen at every temperature. Anharmonicity, the long free paths of sound waves, any electrons' heat and a film's interfaces are left out.", "known_error": "It usually reads low, and it failed its check on films. For about 55 bulk oxide glasses at room temperature, it gave a median 0.8 of the measured value, and 0.65 to 1.1 for eight in ten. About a quarter of those were measured as diffusivities, which we multiplied by our own heat capacities. For 19 oxide and nitride films the median was 0.8 too, but that range was 0.5 to 1.6, and it predicted the changes between one laboratory's films no better than assuming none. In–Zn and In–Ga–Zn oxides read 0.45 to 0.75, and no oxide of Hf or Zr could be checked. Other temperatures are nearly unchecked, and the cold values can be much lower still, as Si₃N₄'s was at 100 K.", "cautions": ["Some of these results are doubtful; see the notes after them."], "at_300_k_w_per_m_k": 0.86, "along_x_y_and_z_at_300_k_w_per_m_k": [0.879, 0.884, 0.818], "by_temperature_w_per_m_k": {"100 K": 0.483, "150 K": 0.638, "200 K": 0.741, "250 K": 0.812, "300 K": 0.86, "400 K": 0.92, "500 K": 0.952, "600 K": 0.971}, "notes_on_the_results": {"cautions": ["In this cell, some interpolated modes away from Γ are imaginary, and are left out."]}}, "dielectric_response": {"method": "Perturbation theory in r²SCAN+rVV10 by our DFT code, on a shifted 2×2×2 mesh, with the ions' part from the harmonic modes at Γ. One soft mode can dominate that part in a cell.", "known_error": "These weren't themselves checked against measurements. In 356 oxide cells both constants were a median 2% above those of a method in VASP, whose static constant erred by about 25% against measured oxides. That one was 1.6 to 1.8 times too high for five of nine films with much La or Zr, and only 0.4 to 0.6 of the four highest measured constants, those of Nb₂O₅, SrTa₂O₆, LaLuO₃ and a bismuth borate.", "electronic_dielectric_constant": 4.14, "static_dielectric_constant": 16.8, "mean_born_charges_e": {"Ga": 3.01, "O": -2.06, "Sn": 3.97, "Zn": 2.2}}, "run_times": ["r²SCAN+rVV10 relaxation, perturbation theory with a field and Allen–Feldman sums in our DFT code (103 atoms): 569 s on 16 vCPUs (AMD EPYC)."]}